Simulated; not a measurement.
{"formula": "Ca2Pd4InAs3", "space_group": "P-4m2", "property": "optical response and colour of a metal", "method": {"name": "r²SCAN", "program": "dft", "known_error": "In our tests on 21 metals, its reflectance near 633 nm missed the measured one by 4 percentage points in the median, but by 19 to 28 in copper, TiN and AuAl₂, and in an earlier test by 38 in VN."}, "notes": ["The spectrum is that of independent particles, without local fields or spin–orbit coupling. The free electrons' damping isn't calculated, but taken as 0.1 eV. The transitions between bands are smeared by 0.1 eV, and their lifetimes, which would smooth peaks and dips, are left out.", "A reflectance is a flat surface's at normal incidence, and the colour is that of its mirror reflection in daylight. They and ε are means over polarisations. The film is free-standing and has that mean ε, and the sunlight is AM1.5G. The sphere is far smaller than the wavelength, and a value for a range is a mean over photon energy. The dip is the lowest clear local minimum from 390 to 750 nm, and its place is only rough.", "The lowest plasmon is taken as the first energy at which ε₁ rises through zero with an ε₂ under 2, or under 5 if that zero is sharp. The strongest peak of energy loss can lie far higher. Over 8 eV ε₁ often grazes zero, so the plasmon can be many eV wide, and another zero could have counted. Its energy hasn't been tested against measurement."], "values": {"unscreened_plasma_energy_of_free_electrons_eV": 4.15, "least_unscreened_plasma_energy_over_polarisations_eV": 3.8, "polarisation_of_plasmon_and_onset": "across c", "lowest_plasmon_eV": 13.61, "interband_onset_eV": null, "reflectance_percent": {"450 nm": 30, "550 nm": 51, "633 nm": 60, "650 nm": 61}, "permittivity_at_633_nm": {"ε1": -6.8, "ε2": 9.6}, "dip_in_reflectance": {"wavelength_nm": 420, "reflectance_percent": 29}, "interband_ε2": {"0.5 eV": 75, "0.75 eV": 42, "1 eV": 25, "1.25 eV": 22, "1.5 eV": 17, "2 eV": 8.9, "3 eV": 6.4, "5 eV": 6.3}, "plasmonic_quality_−ε1/ε2_at_633_nm": 0.7, "colour_CIELAB": {"L*": 77, "a*": 1, "b*": 23, "C*": 23}, "sunlight_absorbed_by_an_opaque_piece_percent": 41, "daylight_through_a_10_nm_film_percent": 48, "width_of_hyperbolic_range_eV": 0.0, "absorption_of_a_small_sphere_in_water_um2_per_um3": {"400 to 700 nm": 29, "700 to 1350 nm": 6.5}, "mean_interband_ε2_from_800_to_2500_nm": 32}, "structure": {"cell": {"a": 4.217, "c": 11.004}, "sites": [["Ca", "2g", 0, 0.5, 0.2326], ["Pd", "1a", 0, 0, 0], ["Pd", "1b", 0.5, 0.5, 0], ["Pd", "2g", 0, 0.5, 0.6486], ["In", "1c", 0.5, 0.5, 0.5], ["As", "1d", 0, 0, 0.5], ["As", "2g", 0, 0.5, 0.8694]], "relaxed_in": "r²SCAN", "starting_structure": "a calculated one from the Alexandria database"}, "ground_state": {"method": "r²SCAN", "program": "dft", "energy_above_hull_meV_per_atom": 80, "magnetic_order": "none"}, "notes_on_the_results": {"notes": ["The free electrons' plasma energy is 4.15 eV (4.3 across c and 3.8 along c). The plasmon is given for light polarised across c, where the crystal conducts best. That polarisation's ε₁ first rises through zero at 2.52 eV, but with an ε₂ of 6.2 that is too damped to count as a plasmon. The lowest zero that is sharp, or has little loss, is the plasmon at 13.61 eV.", "Up to 8 eV, the mean ε₂ of the transitions between bands has a local peak of 7.8 at 3.4 eV. For light polarised across c, the ε₂ of the transitions between bands is already over 1 at 0.3 eV, the lowest energy that is looked at, so no onset is given. A clear window, in which it stays under 1 just above the plasmon, is looked for only where the plasmon lies under 5 eV.", "At 633 nm, depending on the polarisation, it reflects 57% across c and 66% along c, a contrast of 9 points.", "Between 0.5 and 5 eV, a small sphere of it in water absorbs with its most prominent peak at 2.48 eV, where its cross-section for each volume is 44 μm² per μm³ and ε is −3.0 + 4.2i for the polarisation that absorbs most. By 5 eV that cross-section has risen further, to 60. The sphere's plasmon needs ε₁ near −3.5 and a small ε₂.", "From 5.37 eV to 5.89 eV, ε₁ is negative for one polarisation and positive for another, and that is the widest of several such stretches. But to count as hyperbolic it has to be larger in size than ε₂ in both, and no such range is 0.05 eV wide. Within that stretch it comes nearest at 5.76 eV, where ε is 0.53 + 5.5i across c and −0.46 + 4.8i along c."]}, "run_times": {"this_property": ["r²SCAN single point with independent-particle optics (10 atoms, 300 k-points, 75-point k-mesh for the optics, 165 bands, k·p interpolation between the k-points): 2.2 min on 4 vCPUs (AMD EPYC)."]}}